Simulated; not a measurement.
{"formula": "GaAlO3", "space_group": "Pna2_1", "property": "Raman spectrum", "method": {"name": "harmonic modes at Γ, from force constants, Born charges and Raman tensors by perturbation theory in r²SCAN, with Placzek's formula for a powder's areas at 532 nm and 300 K, off resonance", "program": "The DFT code, with our own scripts for the modes, their symmetries and their areas", "known_error": "In our tests on 40 insulators, half of 110 measured Raman lines were met within 1.4%, and nine in ten within 7%; the line of largest area was the one that is measured strongest in 8 of 10 crystals (whose spectra we took from memory), and no efficiency was set against a measured one."}, "notes": ["Strongest means of largest area. Widths aren't calculated, and a narrow line may stand taller.", "Only a few kinds of bond are examined in naming a mode's motion, so it may also stretch others.", "Stability away from Γ wasn't calculated.", "The remaining notes are on the crystal's structure and ground state.", "The gap in r²SCAN is typically 20 to 30% too narrow, by our tests."], "caution": "Some of these results are doubtful; see the notes after them.", "values": {"lines_allowed_by_symmetry": 117, "strongest_line_cm-1": 433, "strongest_line_percent_of_area": 9, "strongest_line_efficiency_1e-9_per_cm_per_sr": 4.7, "total_efficiency_1e-9_per_cm_per_sr": 53, "lines": [{"frequency_cm-1": 96, "symmetry": "A1", "area_percent_of_strongest": 71, "kinetic_energy_and_motion": "Ga 68%, O 23%"}, {"frequency_cm-1": 113, "symmetry": "A2", "area_percent_of_strongest": 49, "kinetic_energy_and_motion": "Ga 51%, O 32%, Al 17%"}, {"frequency_cm-1": 129, "symmetry": "B1", "area_percent_of_strongest": 8, "kinetic_energy_and_motion": "Ga 61%, O 32%"}, {"frequency_cm-1": 129, "symmetry": "A2", "area_percent_of_strongest": 14, "kinetic_energy_and_motion": "Ga 74%, O 24%"}, {"frequency_cm-1": 130, "symmetry": "A1", "area_percent_of_strongest": 5, "kinetic_energy_and_motion": "Ga 61%, O 28%"}, {"frequency_cm-1": 133, "symmetry": "B2", "area_percent_of_strongest": 13, "kinetic_energy_and_motion": "Ga 72%, O 16%"}, {"frequency_cm-1": 144, "symmetry": "A2", "area_percent_of_strongest": 9, "kinetic_energy_and_motion": "Ga 77%"}, {"frequency_cm-1": 156, "symmetry": "B1", "area_percent_of_strongest": 3, "kinetic_energy_and_motion": "Ga 51%, O 26%, Al 23%"}, {"frequency_cm-1": 165, "symmetry": "A1", "area_percent_of_strongest": 6, "kinetic_energy_and_motion": "Ga 65%, O 18%, Al 17%"}, {"frequency_cm-1": 167, "symmetry": "B2", "area_percent_of_strongest": 22, "kinetic_energy_and_motion": "Ga 80%, O 16%"}, {"frequency_cm-1": 171, "symmetry": "A2", "area_percent_of_strongest": 2, "kinetic_energy_and_motion": "Ga 74%, O 21%"}, {"frequency_cm-1": 179, "symmetry": "B2", "area_percent_of_strongest": 1, "kinetic_energy_and_motion": "Ga 85%"}, {"frequency_cm-1": 184, "symmetry": "B1", "area_percent_of_strongest": 25, "kinetic_energy_and_motion": "Ga 70%, O 18%"}, {"frequency_cm-1": 186, "symmetry": "A1", "area_percent_of_strongest": 7, "kinetic_energy_and_motion": "Ga 58%, O 21%, Al 21%"}, {"frequency_cm-1": 192, "symmetry": "A1", "area_percent_of_strongest": 5, "kinetic_energy_and_motion": "Ga 41%, O 33%, Al 26%"}, {"frequency_cm-1": 203, "symmetry": "A2", "area_percent_of_strongest": 6, "kinetic_energy_and_motion": "Ga 54%, O 36%"}, {"frequency_cm-1": 211, "symmetry": "B2", "area_percent_of_strongest": 2, "kinetic_energy_and_motion": "Ga 52%, O 34%"}, {"frequency_cm-1": 213, "symmetry": "B1", "area_percent_of_strongest": "<1", "kinetic_energy_and_motion": "Ga 66%, O 31%"}, {"frequency_cm-1": 226, "symmetry": "A1", "area_percent_of_strongest": 26, "kinetic_energy_and_motion": "Ga 38%, Al 37%, O 25%"}, {"frequency_cm-1": 228, "symmetry": "B1", "area_percent_of_strongest": 11, "kinetic_energy_and_motion": "Ga 68%, O 28%"}, {"frequency_cm-1": 230, "symmetry": "A2", "area_percent_of_strongest": "<1", "kinetic_energy_and_motion": "Ga 56%, O 40%"}, {"frequency_cm-1": 237, "symmetry": "B2", "area_percent_of_strongest": 4, "kinetic_energy_and_motion": "Ga 67%, O 30%"}, {"frequency_cm-1": 238, "symmetry": "B1", "area_percent_of_strongest": "<1", "kinetic_energy_and_motion": "Al 46%, O 27%, Ga 27%"}, {"frequency_cm-1": 253, "symmetry": "A1", "area_percent_of_strongest": 31, "kinetic_energy_and_motion": "O 75%, Ga 15%"}, {"frequency_cm-1": 256, "symmetry": "A2", "area_percent_of_strongest": 6, "kinetic_energy_and_motion": "O 70%, Ga 18%"}, {"frequency_cm-1": 258, "symmetry": "B2", "area_percent_of_strongest": 8, "kinetic_energy_and_motion": "Ga 43%, O 28%, Al 28%"}, {"frequency_cm-1": 268, "symmetry": "A2", "area_percent_of_strongest": "<1", "kinetic_energy_and_motion": "O 49%, Al 28%, Ga 23%"}, {"frequency_cm-1": 271, "symmetry": "B2", "area_percent_of_strongest": 2, "kinetic_energy_and_motion": "O 68%, Al 24%"}, {"frequency_cm-1": 272, "symmetry": "A1", "area_percent_of_strongest": 93, "kinetic_energy_and_motion": "O 50%, Ga 34%, Al 16%"}, {"frequency_cm-1": 273, "symmetry": "B1", "area_percent_of_strongest": 1, "kinetic_energy_and_motion": "Ga 61%, O 37%"}, {"frequency_cm-1": 275, "symmetry": "B2", "area_percent_of_strongest": 2, "kinetic_energy_and_motion": "O 67%, Al 26%"}, {"frequency_cm-1": 284, "symmetry": "B1", "area_percent_of_strongest": 1, "kinetic_energy_and_motion": "O 61%, Ga 23%, Al 16%"}, {"frequency_cm-1": 289, "symmetry": "A1", "area_percent_of_strongest": 7, "kinetic_energy_and_motion": "O 66%, Ga 20%"}, {"frequency_cm-1": 289, "symmetry": "B1", "area_percent_of_strongest": 4, "kinetic_energy_and_motion": "O 46%, Al 39%"}, {"frequency_cm-1": 290, "symmetry": "A2", "area_percent_of_strongest": 2, "kinetic_energy_and_motion": "Ga 48%, Al 31%, O 21%"}, {"frequency_cm-1": 296, "symmetry": "A2", "area_percent_of_strongest": 1, "kinetic_energy_and_motion": "Al 44%, O 35%, Ga 20%"}, {"frequency_cm-1": 316, "symmetry": "B2", "area_percent_of_strongest": 18, "kinetic_energy_and_motion": "Ga 45%, O 39%, Al 17%"}, {"frequency_cm-1": 317, "symmetry": "A2", "area_percent_of_strongest": 1, "kinetic_energy_and_motion": "O 35%, Al 35%, Ga 29%"}, {"frequency_cm-1": 321, "symmetry": "A1", "area_percent_of_strongest": 73, "kinetic_energy_and_motion": "O 46%, Ga 44%"}, {"frequency_cm-1": 333, "symmetry": "A2", "area_percent_of_strongest": "<1", "kinetic_energy_and_motion": "O 75%, Al 20%"}, {"frequency_cm-1": 336, "symmetry": "B2", "area_percent_of_strongest": 7, "kinetic_energy_and_motion": "O 59%, Al 33%"}, {"frequency_cm-1": 339, "symmetry": "B1", "area_percent_of_strongest": "<1", "kinetic_energy_and_motion": "O 66%, Al 19%, Ga 15%"}, {"frequency_cm-1": 352, "symmetry": "B1", "area_percent_of_strongest": "<1", "kinetic_energy_and_motion": "O 63%, Al 32%"}, {"frequency_cm-1": 355, "symmetry": "B1", "area_percent_of_strongest": 2, "kinetic_energy_and_motion": "O 66%, Al 21%"}, {"frequency_cm-1": 355, "symmetry": "A1", "area_percent_of_strongest": 14, "kinetic_energy_and_motion": "Al 48%, O 45%"}, {"frequency_cm-1": 356, "symmetry": "B2", "area_percent_of_strongest": 3, "kinetic_energy_and_motion": "O 50%, Ga 25%, Al 25%"}, {"frequency_cm-1": 362, "symmetry": "A1", "area_percent_of_strongest": 8, "kinetic_energy_and_motion": "O 65%, Ga 25%; stretches Ga–O"}, {"frequency_cm-1": 365, "symmetry": "B1", "area_percent_of_strongest": 17, "kinetic_energy_and_motion": "O 61%, Al 24%"}, {"frequency_cm-1": 366, "symmetry": "B2", "area_percent_of_strongest": 6, "kinetic_energy_and_motion": "O 57%, Al 37%"}, {"frequency_cm-1": 371, "symmetry": "A2", "area_percent_of_strongest": "<1", "kinetic_energy_and_motion": "O 61%, Al 28%"}, {"frequency_cm-1": 377, "symmetry": "A1", "area_percent_of_strongest": 5, "kinetic_energy_and_motion": "O 64%, Al 23%"}, {"frequency_cm-1": 395, "symmetry": "A2", "area_percent_of_strongest": "<1", "kinetic_energy_and_motion": "O 52%, Al 35%"}, {"frequency_cm-1": 402, "symmetry": "B1", "area_percent_of_strongest": 5, "kinetic_energy_and_motion": "O 69%, Al 27%"}, {"frequency_cm-1": 404, "symmetry": "A1", "area_percent_of_strongest": 15, "kinetic_energy_and_motion": "O 68%, Al 23%"}, {"frequency_cm-1": 410, "symmetry": "B2", "area_percent_of_strongest": 8, "kinetic_energy_and_motion": "O 80%, Al 16%; stretches Al–O and Ga–O"}, {"frequency_cm-1": 415, "symmetry": "B2", "area_percent_of_strongest": 4, "kinetic_energy_and_motion": "O 63%, Al 31%"}, {"frequency_cm-1": 424, "symmetry": "A2", "area_percent_of_strongest": "<1", "kinetic_energy_and_motion": "O 70%, Al 25%"}, {"frequency_cm-1": 424, "symmetry": "B1", "area_percent_of_strongest": 8, "kinetic_energy_and_motion": "O 56%, Al 39%"}, {"frequency_cm-1": 429, "symmetry": "B1", "area_percent_of_strongest": 7, "kinetic_energy_and_motion": "O 70%, Al 22%"}, {"frequency_cm-1": 431, "symmetry": "B2", "area_percent_of_strongest": "<1", "kinetic_energy_and_motion": "O 82%"}, {"frequency_cm-1": 433, "symmetry": "A1", "area_percent_of_strongest": 100, "kinetic_energy_and_motion": "O 76%, Al 20%; stretches Al–O"}, {"frequency_cm-1": 441, "symmetry": "B1", "area_percent_of_strongest": 18, "kinetic_energy_and_motion": "O 54%, Al 43%"}, {"frequency_cm-1": 443, "symmetry": "A1", "area_percent_of_strongest": 21, "kinetic_energy_and_motion": "O 62%, Al 34%; stretches Al–O"}, {"frequency_cm-1": 446, "symmetry": "A2", "area_percent_of_strongest": "<1", "kinetic_energy_and_motion": "O 89%; stretches Al–O"}, {"frequency_cm-1": 455, "symmetry": "A1", "area_percent_of_strongest": 26, "kinetic_energy_and_motion": "O 68%, Al 28%; stretches Al–O"}, {"frequency_cm-1": 474, "symmetry": "A2", "area_percent_of_strongest": "<1", "kinetic_energy_and_motion": "O 71%, Al 28%; stretches Ga–O"}, {"frequency_cm-1": 478, "symmetry": "A1", "area_percent_of_strongest": 14, "kinetic_energy_and_motion": "O 55%, Al 33%"}, {"frequency_cm-1": 480, "symmetry": "B2", "area_percent_of_strongest": "<1", "kinetic_energy_and_motion": "O 77%, Al 19%"}, {"frequency_cm-1": 485, "symmetry": "B1", "area_percent_of_strongest": 1, "kinetic_energy_and_motion": "O 60%, Al 37%; stretches Al–O"}, {"frequency_cm-1": 487, "symmetry": "B2", "area_percent_of_strongest": 6, "kinetic_energy_and_motion": "Al 59%, O 34%"}, {"frequency_cm-1": 497, "symmetry": "B1", "area_percent_of_strongest": 8, "kinetic_energy_and_motion": "O 79%, Al 18%"}, {"frequency_cm-1": 499, "symmetry": "A2", "area_percent_of_strongest": "<1", "kinetic_energy_and_motion": "O 54%, Al 38%; stretches Al–O"}, {"frequency_cm-1": 504, "symmetry": "A1", "area_percent_of_strongest": 33, "kinetic_energy_and_motion": "O 85%; stretches Ga–O"}, {"frequency_cm-1": 512, "symmetry": "B2", "area_percent_of_strongest": 6, "kinetic_energy_and_motion": "O 55%, Al 42%"}, {"frequency_cm-1": 515, "symmetry": "A2", "area_percent_of_strongest": 3, "kinetic_energy_and_motion": "O 85%; stretches Ga–O"}, {"frequency_cm-1": 521, "symmetry": "A2", "area_percent_of_strongest": 2, "kinetic_energy_and_motion": "O 71%, Al 28%; stretches Al–O and Ga–O"}, {"frequency_cm-1": 522, "symmetry": "A1", "area_percent_of_strongest": 15, "kinetic_energy_and_motion": "O 72%, Al 26%"}, {"frequency_cm-1": 525, "symmetry": "B2", "area_percent_of_strongest": 2, "kinetic_energy_and_motion": "O 78%, Al 19%"}, {"frequency_cm-1": 532, "symmetry": "B1", "area_percent_of_strongest": 2, "kinetic_energy_and_motion": "O 89%; stretches Ga–O"}, {"frequency_cm-1": 539, "symmetry": "A2", "area_percent_of_strongest": 5, "kinetic_energy_and_motion": "O 55%, Al 36%; stretches Ga–O"}, {"frequency_cm-1": 539, "symmetry": "B2", "area_percent_of_strongest": "<1", "kinetic_energy_and_motion": "O 82%; stretches Ga–O"}, {"frequency_cm-1": 566, "symmetry": "A1", "area_percent_of_strongest": 5, "kinetic_energy_and_motion": "O 71%, Al 24%; stretches Al–O and Ga–O"}, {"frequency_cm-1": 571, "symmetry": "A1", "area_percent_of_strongest": 15, "kinetic_energy_and_motion": "O 84%; stretches Ga–O"}, {"frequency_cm-1": 580, "symmetry": "B1", "area_percent_of_strongest": 4, "kinetic_energy_and_motion": "O 91%; stretches Ga–O"}, {"frequency_cm-1": 599, "symmetry": "B1", "area_percent_of_strongest": 4, "kinetic_energy_and_motion": "O 80%, Al 18%; stretches Ga–O and Al–O"}, {"frequency_cm-1": 602, "symmetry": "B2", "area_percent_of_strongest": 17, "kinetic_energy_and_motion": "O 77%, Al 22%; stretches Al–O"}, {"frequency_cm-1": 605, "symmetry": "A2", "area_percent_of_strongest": "<1", "kinetic_energy_and_motion": "O 86%; stretches Al–O"}, {"frequency_cm-1": 629, "symmetry": "B2", "area_percent_of_strongest": 8, "kinetic_energy_and_motion": "O 75%, Al 22%; stretches Ga–O"}, {"frequency_cm-1": 634, "symmetry": "A1", "area_percent_of_strongest": 32, "kinetic_energy_and_motion": "O 87%; stretches Ga–O"}, {"frequency_cm-1": 634, "symmetry": "A2", "area_percent_of_strongest": 7, "kinetic_energy_and_motion": "O 76%, Al 20%; stretches Ga–O"}, {"frequency_cm-1": 652, "symmetry": "B1", "area_percent_of_strongest": 3, "kinetic_energy_and_motion": "O 91%; stretches Ga–O"}, {"frequency_cm-1": 659, "symmetry": "A2", "area_percent_of_strongest": "<1", "kinetic_energy_and_motion": "O 86%; stretches Ga–O"}, {"frequency_cm-1": 663, "symmetry": "B2", "area_percent_of_strongest": "<1", "kinetic_energy_and_motion": "O 88%; stretches Ga–O and Al–O"}, {"frequency_cm-1": 673, "symmetry": "B2", "area_percent_of_strongest": 5, "kinetic_energy_and_motion": "O 91%; stretches Ga–O and Al–O"}, {"frequency_cm-1": 685, "symmetry": "A2", "area_percent_of_strongest": "<1", "kinetic_energy_and_motion": "O 84%; stretches Ga–O and Al–O"}, {"frequency_cm-1": 694, "symmetry": "A1", "area_percent_of_strongest": "<1", "kinetic_energy_and_motion": "O 82%, Al 16%; stretches Ga–O"}, {"frequency_cm-1": 704, "symmetry": "A2", "area_percent_of_strongest": 12, "kinetic_energy_and_motion": "O 77%, Al 23%; stretches Al–O"}, {"frequency_cm-1": 704, "symmetry": "A1", "area_percent_of_strongest": 4, "kinetic_energy_and_motion": "O 78%, Al 21%; stretches Al–O and Ga–O"}, {"frequency_cm-1": 705, "symmetry": "B2", "area_percent_of_strongest": 1, "kinetic_energy_and_motion": "O 85%; stretches Al–O and Ga–O"}, {"frequency_cm-1": 706, "symmetry": "B1", "area_percent_of_strongest": 3, "kinetic_energy_and_motion": "O 92%; stretches Ga–O"}, {"frequency_cm-1": 711, "symmetry": "A1", "area_percent_of_strongest": 4, "kinetic_energy_and_motion": "O 81%, Al 17%; stretches Al–O and Ga–O"}, {"frequency_cm-1": 724, "symmetry": "B1", "area_percent_of_strongest": 2, "kinetic_energy_and_motion": "O 82%, Al 16%; stretches Ga–O and Al–O"}, {"frequency_cm-1": 737, "symmetry": "B2", "area_percent_of_strongest": 2, "kinetic_energy_and_motion": "O 85%; stretches Ga–O and Al–O"}, {"frequency_cm-1": 737, "symmetry": "A2", "area_percent_of_strongest": "<1", "kinetic_energy_and_motion": "O 91%; stretches Ga–O and Al–O"}, {"frequency_cm-1": 747, "symmetry": "B2", "area_percent_of_strongest": 3, "kinetic_energy_and_motion": "O 85%; stretches Ga–O and Al–O"}, {"frequency_cm-1": 748, "symmetry": "B1", "area_percent_of_strongest": 3, "kinetic_energy_and_motion": "O 76%, Al 23%; stretches Al–O"}, {"frequency_cm-1": 754, "symmetry": "A2", "area_percent_of_strongest": "<1", "kinetic_energy_and_motion": "O 95%; stretches Al–O"}, {"frequency_cm-1": 761, "symmetry": "A1", "area_percent_of_strongest": 12, "kinetic_energy_and_motion": "O 86%; stretches Ga–O and Al–O"}, {"frequency_cm-1": 770, "symmetry": "A1", "area_percent_of_strongest": 12, "kinetic_energy_and_motion": "O 77%, Al 23%; stretches Al–O"}, {"frequency_cm-1": 772, "symmetry": "B1", "area_percent_of_strongest": 4, "kinetic_energy_and_motion": "O 71%, Al 26%; stretches Al–O"}, {"frequency_cm-1": 778, "symmetry": "A2", "area_percent_of_strongest": "<1", "kinetic_energy_and_motion": "O 73%, Al 25%; stretches Al–O and Ga–O"}, {"frequency_cm-1": 786, "symmetry": "B2", "area_percent_of_strongest": 3, "kinetic_energy_and_motion": "O 78%, Al 22%; stretches Al–O"}, {"frequency_cm-1": 788, "symmetry": "B1", "area_percent_of_strongest": 5, "kinetic_energy_and_motion": "O 68%, Al 31%; stretches Al–O"}, {"frequency_cm-1": 806, "symmetry": "B2", "area_percent_of_strongest": 5, "kinetic_energy_and_motion": "O 77%, Al 23%; stretches Al–O"}, {"frequency_cm-1": 807, "symmetry": "A1", "area_percent_of_strongest": 22, "kinetic_energy_and_motion": "O 77%, Al 23%; stretches Al–O"}, {"frequency_cm-1": 823, "symmetry": "A2", "area_percent_of_strongest": 1, "kinetic_energy_and_motion": "O 70%, Al 29%; stretches Al–O"}, {"frequency_cm-1": 858, "symmetry": "B1", "area_percent_of_strongest": 13, "kinetic_energy_and_motion": "O 75%, Al 20%; stretches Al–O"}], "optical_modes_by_where_symmetry_allows_them": {"Raman": "30A2", "Raman and infrared": "29A1 + 29B1 + 29B2"}, "mean_electronic_permittivity": 3.43}, "structure": {"cell": {"a": 4.931, "b": 8.504, "c": 9.164}, "sites": [["Ga", "4a", 0.1726, 0.032, 0], ["Ga", "4a", 0.19, 0.3516, 0.2147], ["Al", "4a", 0.171, 0.3457, 0.7979], ["Al", "4a", 0.1863, 0.6634, 0.9933], ["O", "4a", 0.0064, 0.173, 0.8577], ["O", "4a", 0.009, 0.4894, 0.3686], ["O", "4a", 0.0236, 0.824, 0.8801], ["O", "4a", 0.1439, 0.3354, 0.604], ["O", "4a", 0.1572, 0.6706, 0.629], ["O", "4a", 0.1568, 0.0072, 0.5977]], "relaxed_in": "r²SCAN", "starting_structure": "a calculated one from the Materials Project"}, "ground_state": {"method": "r²SCAN", "program": "dft", "energy_above_hull_meV_per_atom": 27, "magnetic_order": "none"}, "notes_on_the_results": {"notes": ["The line at 272 cm⁻¹ is 93% as strong as the strongest, so a small error could make them change places.", "In the vibration at 433 cm⁻¹, with the largest move of an atom taken as 0.1 Å, the first-order changes of length include −0.05 to +0.09 Å for Al–O (1.75 to 1.98 Å long, and changing most at 1.92) and −0.08 to +0.02 Å for Ga–O (1.86 to 2.21 Å long, and changing most at 2.13).", "For the three strongest lines, the sites with at least 15% of the kinetic energy are: O4 (37%) and O3 (20%) in the A1 line at 433 cm⁻¹; Ga1 (26%) and O6 (17%) in the A1 line at 272 cm⁻¹; Ga1 (28%), O3 (18%), O6 (18%) and Ga2 (16%) in the A1 line at 321 cm⁻¹. An element's sites are numbered in the structure's order.", "Polar modes are given at their transverse frequencies, with only the Raman area that is scattered within about 15 cm⁻¹ of those. Their longitudinal and oblique waves scatter at other frequencies, up to 882 cm⁻¹, and are left out of the lines, the total and the shares."]}, "run_times": {"this_property": ["r²SCAN DFPT Γ-point phonons, permittivity and Born charges with their ground state (40 atoms, 24 k-points, further k-points of its own for the field's response): 5.1 min on 4 vCPUs (AMD EPYC 9R45).", "r²SCAN DFPT Raman tensors and χ⁽²⁾ with their ground state (40 atoms, 16 k-points, 45-point k-mesh for the density and further k-points of its own for the field's response): 4.4 min on 16 vCPUs (Intel Xeon).", "Together these used 90 vCPU-minutes."]}}